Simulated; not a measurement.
{"formula": "KTl", "space_group": "Cmce", "property": "relaxed structure and formation energy", "method": {"name": "r²SCAN", "program": "our DFT code", "known_error": "On alloys and other crystals with few anions or none in our tests, it missed measured formation enthalpies by 0.05 eV per atom and volumes by 1.5% on average. Its competing phases and elements may have used one too. Put on one zero, their energies agreed within 0.13 meV per atom in nine of ten, but about one magnetic run in fifty ended in another state."}, "notes": ["A learned potential took the relaxation's first steps, and DFT finished it. No distortion of lower symmetry was looked for, except any that an order of spins or orbitals brings, so the crystal may be unstable against one.", "The values with spin–orbit coupling rest on a further run, with no atom moved. All the others leave it out. In our tests on six compounds, our DFT code and VASP differed by 0.01 eV per atom on average in the coupling's effect on the formation energy.", "The hull is built from a list of measured and predicted phases of these elements, in the same method. Most of those were relaxed by a learned potential and then loosely by DFT, which in a few left the potential's cell as it was.", "Without spin–orbit coupling, which lowers free atoms of Tl, Pb, Bi and Po, the cohesive energy is too high.", "A label such as K1 counts that element's sites, in the structure's order.", "The formation energy is relative to bcc K and hcp Tl."], "caution": "Some of these results are doubtful; see the notes after them.", "values": {"formation_energy_eV_per_atom": -0.184, "energy_above_hull_meV_per_atom": 0, "cohesive_energy_eV_per_atom": 1.65, "band_gap_eV": 0.33, "gap_is_direct": false, "least_direct_gap_eV": 0.4, "density_g_per_cm3": 5.04, "volume_Å3_per_atom": 40.08, "magnetic_order": "none", "formation_energy_with_spin_orbit_eV_per_atom": -0.225, "band_gap_with_spin_orbit_eV": 0.23, "least_direct_gap_with_spin_orbit_eV": 0.23, "dimensions_of_bonding": 3, "is_polar": false, "nearest_neighbours_Å": {"Tl–Tl": 3.07, "K–Tl": 3.63}, "neighbours": {"K1": "6 Tl (4 at 3.65 and 2 at 4.01 Å) and 6 K (2 at 4.13, 2 at 4.21 and 2 at 4.56 Å)", "K2": "4 Tl (2 at 3.68 and 2 at 3.75 Å) and 10 K at 4.08 to 4.81 Å", "K3": "7 Tl at 3.63 to 4.22 Å and 8 K at 4.21 to 4.71 Å", "Tl1": "4 Tl (2 at 3.07 and 2 at 3.10 Å) and 5 K at 3.65 to 4.22 Å [1 more Tl at 3.70 Å]", "Tl2": "4 Tl at 3.07 to 3.55 Å and 6 K at 3.63 to 4.01 Å"}, "lowest_mixture_of_other_formulas": [{"formula": "K8Tl11", "space_group": "R-3c", "share_of_atoms": 0.528, "formation_energy_eV_per_atom": -0.195, "structure_is_from": "the Materials Project"}, {"formula": "K10Tl7", "space_group": "P2_1/c", "share_of_atoms": 0.472, "formation_energy_eV_per_atom": -0.154, "structure_is_from": "the Materials Project"}], "energy_above_that_mixture_meV_per_atom": -9}, "measured": ["Measured: formation enthalpy -13.5 kcal/mol (298 K)."], "structure": {"cell": {"a": 15.641, "b": 15.349, "c": 8.014}, "sites": [["K", "8d", 0.1806, 0, 0], ["K", "8e", 0.25, 0.2243, 0.25], ["K", "8f", 0, 0.1993, 0.9259], ["Tl", "8f", 0, 0.0366, 0.28], ["Tl", "16g", 0.1133, 0.107, 0.5623]], "relaxed_in": "r²SCAN", "before_relaxation": {"source": "a calculated one from the Materials Project", "space_group": "Cmce", "cell": {"a": 15.635, "b": 15.327, "c": 8.036}, "sites": [["K", "8d", 0.1795, 0, 0], ["K", "8e", 0.25, 0.2221, 0.25], ["K", "8f", 0, 0.2004, 0.9259], ["Tl", "8f", 0, 0.0378, 0.2805], ["Tl", "16g", 0.1134, 0.1067, 0.5643]]}}, "notes_on_the_results": {"notes": ["With a gap as narrow as this crystal's, r²SCAN can put the wrong valley lowest, as it does in Ge.", "Another structure of this formula, one from the Materials Project in space group P6_3/mmc, lies 36 meV per atom above the crystal.", "Not all of this formula's structures in our list were calculated, and another may lie nearer to the crystal in energy than the one that is 36 meV per atom higher.", "The relaxed crystal is itself among the listed phases, one from the Materials Project, and the Materials Project or the COD lists a sample in its space group.", "No moments survive from a start with parallel spins.", "The band gap is indirect, from a point near k = (0, 0.32, 0.03) to Γ. At their nearest, the two edges' k-points lie 0.13 Å⁻¹ apart. The least direct gap lies at a point near k = (0, 0.16, 0). Here k is in the reciprocal axes of the conventional cell.", "Spin–orbit coupling changes the gap by at most a third, and on average narrows the direct gaps by under a third of the least one, so the bands are taken not to be inverted by it. Its band edges weren't searched for again with spin–orbit coupling, so its gap with that may be too wide.", "In r²SCAN, a gap as narrow as this crystal's is often half the real one, or less."]}, "run_times": {"relaxation_and_ground_state": ["Our DFT code, r²SCAN single point, 2 runs (24 atoms, spin-polarised): 13 s (3×3×3 k-mesh, light settings) and 21 s (16 k-points) on 16 vCPUs (AMD EPYC).", "Our DFT code, r²SCAN single point, 2 runs (24 atoms, 3×3×3 k-mesh): 20 s (light settings) and 28 s on 4 vCPUs (AMD EPYC).", "Our DFT code, r²SCAN relaxation, 2 runs (24 atoms): 21 s (48 k-points, 2 steps) and 22 s (24 k-points, 6 steps) on 16 vCPUs (AMD EPYC).", "Our DFT code, r²SCAN single point with band energies, 4 runs (24 atoms, 24 k-points): from 16 s (bands at 15 k-points) to 25 s (bands at 24 k-points) on 16 vCPUs (AMD EPYC), summing to 86 s.", "Our DFT code, r²SCAN+SOC single point with band energies (24 atoms, 3×3×3 k-mesh, bands at 12 k-points): 41 s on 16 vCPUs (AMD EPYC).", "Together these used 58 vCPU-minutes."]}}